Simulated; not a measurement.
{"formula": "Ga2TeS2", "space_group": "Cc", "property": "point defect", "of": {"defect": "N on S's site", "site": ["S", "4a", 0.0313, 0.4126, 0.1149]}, "method": {"name": "HSE06 supercell at one k-point, with the atoms held where r²SCAN+rVV10 left them after a search in PBEsol, and corrected for its size", "program": "VASP 6.6.1, with our DFT code for the band gap and the permittivities, and pydefect 0.10.1 for the correction", "known_error": "Only two deep acceptors' levels were checked, which were 0.06 and 0.13 eV deeper than measured; it binds localised holes less deeply than our study in r²SCAN, by up to 2 eV in the widest gaps."}, "notes": ["Only the nearest neighbours are listed, so longer bonds may be left out.", "The remaining notes are on the crystal's structure and ground state.", "The gap in r²SCAN+rVV10 is typically 20 to 30% too narrow, by our tests.", "With spin–orbit coupling a gap in r²SCAN+rVV10 is usually too narrow, so it needn't be nearer the real one than the gap without."], "caution": "Some of these results are doubtful; see the notes after them.", "structure": {"cell": {"a": 11.956, "b": 6.483, "c": 7.385, "beta": 119.77}, "sites": [["Ga", "4a", 0, 0.0707, 0], ["Ga", "4a", 0.1481, 0.4065, 0.4809], ["Te", "4a", 0.3529, 0.3598, 0.0979], ["S", "4a", 0.0313, 0.4126, 0.1149], ["S", "4a", 0.1877, 0.0886, 0.6061]], "relaxed_in": "r²SCAN+rVV10", "starting_structure": "a calculated one from the Open Quantum Materials Database"}, "values": {"host_band_gap_eV": 2.53, "stable_charges": [0, -1], "further_charges_may_be_stable": true, "transition_levels": [{"charges": "0/-1", "above_valence_band_eV": 0.15, "below_conduction_band_eV": 2.38}]}, "ground_state": {"method": "r²SCAN+rVV10", "program": "our DFT code", "energy_above_hull_meV_per_atom": 58, "magnetic_order": "none"}, "notes_on_the_results": {"notes": ["Charges from +1 to −1 were calculated, in a supercell of 50 atoms whose images lie 10.5 Å apart. There, at one mean-value k-point, away from Γ, VASP relaxed ten defect structures with PBEsol, and then, with r²SCAN+rVV10, the best at each charge that the defect held. A relaxation stops, often at its first step in the second functional, once it is predicted to gain under 4 meV more in the first or 8 meV in the second, and that gain is counted. One that runs out of steps may have up to 50 meV left. The size correction (after Kumagai and Oba) uses a static permittivity of 9.4 to 14.1 by axis. Of two sites it is on the one that is lowest at a charge of −1, by 0.99 eV in PBEsol. Its other charges were started only there, and on another site its levels may differ.", "VASP then ran HSE06 on three of the defect's structures and on the perfect cell, with the atoms held. Those are the states that were stable in r²SCAN or might become so, and the hybrid hasn't tested any other charge. The valence-band top is the perfect cell's highest level, moved by r²SCAN's step from its k-point to the true top, and the gap of 2.5 eV is HSE06's by our DFT code. These values leave out spin–orbit coupling, which narrows the ground state's gap by 0.11 eV.", "As the Fermi level rises through the gap, the defect's charge goes from 0 to −1. (0/−1) lies 0.15 eV above the valence-band top and 2.38 eV below the conduction-band bottom. No positive state was found to be stable in the gap (but no starting structure put a second hole into the first one's distortion).", "Counting from the valence-band top, the study from r²SCAN+rVV10's energies, in the same gap, has (0/−1) at 0.25 eV. That study's energy at a charge of 0 isn't plain r²SCAN's, whose self-interaction tends to spread a carrier. The trapped hole's energy is taken from its orbital, as calculated in the same structure without that carrier.", "At a charge of −1, it has 3 Ga at 1.91 Å, where S had 3 Ga at 2.34 to 2.38 Å, and lies 0.4 Å off the site. At a charge of 0, with one unpaired electron and 55% of the atoms' spin on one Te, it has 3 Ga at 1.86 to 1.91 Å, where S had 3 Ga at 2.34 to 2.38 Å, and lies 0.4 Å off the site.", "HSE06 often makes so wide a gap too narrow, by a few tenths of an eV or, in the widest, by over 2 eV, so levels may lie further from one edge or both than is given, and one just inside the true gap may be missed.", "The remaining notes are on the crystal's structure and ground state.", "The crystal lies 58 meV per atom above another structure of this formula, one from the Materials Project in space group I4_1md."]}, "run_times": {"this_property": ["Our DFT code, r²SCAN single point, 2 runs (10 atoms): 8 s (36 k-points) and 23 s (180 k-points) on 4 vCPUs (AMD EPYC).", "Our DFT code, r²SCAN single point with band energies (10 atoms, 36 k-points, bands at 90 k-points): 10 s on 16 vCPUs (AMD EPYC).", "Our DFT code, r²SCAN single point with band energies, 3 runs (10 atoms): from 8 s (36 k-points, bands at 5 k-points) to 23 s (100 k-points, bands at 4 k-points) on 4 vCPUs, summing to 42 s.", "Our DFT code, HSE06 single point with band energies (10 atoms, 36 k-points, bands at 1 k-point): 84 s on 16 vCPUs (Intel Xeon).", "Our DFT code, r²SCAN DFPT Γ-point phonons, permittivity and Born charges with their ground state (10 atoms, 60 k-points, further k-points of its own for the field's response): 44 s on 16 vCPUs (AMD EPYC).", "pydefect, finite-size charge corrections, 17 runs: 2 to 4 s each on 4 vCPUs, summing to 41 s.", "Its runs, timed or not, include those on the perfect crystal, and the semilocal search for the defect's structures."]}}